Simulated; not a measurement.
{"title": "H₂O breaking the Si–N back bond of (*NH)(*O)Si(OH)₂, with a second H₂O as the proton's relay, on amorphous Si₂N₂O with 1.7 NH₂, 3.4 OH and 3.4 NH per nm² (after 1 H₂O), at site 1", "sort": "cleavage of a back bond", "process": "chemical etching, by neutral molecules or atoms in a vacuum, with no ions, light or solvent", "equation": "(*NH)(*O)Si(OH)₂ + H₂O(g) + H₂O(g) → (*O)Si(OH)₃ + *NH₂ + H₂O(g)", "notation": "A star marks an atom that is bound to the rest of the solid, a dot a dangling bond, and (g) one molecule or atom in the gas.", "surface": "amorphous Si₂N₂O with 1.7 NH₂, 3.4 OH and 3.4 NH per nm². The surface had already been through (*NH)₂(*O)Si(OH) + H₂O(g) → (*NH)(*O)Si(OH)₂ + *NH₂. Each earlier step gave the lowest such product that a search found, whatever its barrier. The values are those of this slab's site 1 alone, and a glass's other sites can differ widely, even with the same formula.", "molecules": ["H₂O, water"], "series": [{"series": "A molecule breaks one of a surface atom's bonds (the etchant: H₂O; the surface: amorphous Si₂N₂O with 1.7 NH₂, 3.4 OH and 3.4 NH per nm²; the site: 1; the bond: to *NH (a back bond); the atom's end groups: (OH)₂; the atom's bonds to the solid: 2; the earlier steps: 1 × H₂O)", "what_changes": "the proton's relay", "here": "H₂O"}, {"series": "A molecule breaks one of a surface atom's bonds (the etchant: H₂O; the proton's relay: H₂O; the surface: amorphous Si₂N₂O with 1.7 NH₂, 3.4 OH and 3.4 NH per nm²; the site: 1; the atom's end groups: (OH)₂; the atom's bonds to the solid: 2; the earlier steps: 1 × H₂O; the kind of bond: one to the solid)", "what_changes": "the bond", "here": "to *NH (a back bond)"}, {"series": "A molecule breaks one of a surface atom's bonds (the etchant: H₂O; the proton's relay: H₂O; the atom's end groups: (OH)₂; the atom's bonds to the solid: 2; the earlier steps: 1 × H₂O; the kind of bond: one to the solid)", "what_changes": "the surface and its site, and where an atom has unlike bonds the one that breaks", "here": "amorphous Si₂N₂O with 1.7 NH₂, 3.4 OH and 3.4 NH per nm²; site 1; (*NH)(*O)Si(OH)₂; bond to *NH (a back bond)"}, {"series": "A molecule breaks one of a surface atom's bonds (the etchant: H₂O; the proton's relay: H₂O; the surface: amorphous Si₂N₂O with 1.7 NH₂, 3.4 OH and 3.4 NH per nm²; the site: 1; the atom's end groups at first: (OH); the kind of bond: one to the solid; the earlier steps' gas: H₂O)", "what_changes": "the number of earlier steps on that atom, and where an atom has unlike bonds the one that breaks", "here": "1, (*NH)(*O)Si(OH)₂, bond to *NH (a back bond)"}], "method": {"slab": "The slab was cut from a glass that learned NEP potentials quenched from the melt, and that r²SCAN+rVV10 relaxed to zero stress. Its lower part is held, and the cut bonds there are capped with H. The learned PET-MAD-S 1.6 annealed both the glass and the slab's top, and r²SCAN+rVV10 then chose among several forms. For this record DFT relaxed all but the 43 held atoms of the slab's 118 (Si₃₅N₃₈H₂₆O₁₉), in a periodic cell of 10.92 by 10.79 Å at 90° (1.18 nm²) that is 27.5 Å high. The cell's sides and the held atoms' places were set beforehand, with our DFT code, another plane-wave PAW code.", "dft": "Plane-wave PAW DFT in VASP 6.6.1, with a cutoff of 500 eV, the Γ point alone, Gaussian smearing of 0.01 eV and a dipole correction. Each gas is one molecule in a box, at the same cutoff. The PAW datasets are VASP's H_GW, N_GW_new, O_GW_new and Si, whose projectors are applied in real space on slabs. Structures were converged on r²SCAN+rVV10's own forces, to 0.03 eV/Å unless a doubt says otherwise, by our optimiser, in which a learned potential only chooses the next point. Each energy is then a single point from a fresh start, with its total moment held at a whole number. Where a closed shell on a slab had orbitals that polarise easily, or a narrow gap, a start with opposed moments was tried too, and a triplet if that won, if the gap was narrow or, in r²SCAN+rVV10, if one atom had filled and empty levels close together. A molecule with a small gap was tried at other total moments. Other methods began from r²SCAN+rVV10's moments, and on a slab kept an open shell's total. The lowest state is given, and that search can miss a lower one. The values in HSE06-D3(BJ), rev-vdW-DF2 and RPBE are such single points on r²SCAN+rVV10's structures, and not those methods' own minima or saddles. RPBE has no dispersion term, so can put a state that dispersion binds, as it does a large adsorbed molecule, far too high. Short launches in RPBE start each run, seed its spins, and print the charges of r²SCAN+rVV10's orbitals, which they then hold still. Their energies and forces, of which VASP can warn, aren't used. HSE06's exact exchange is on VASP's coarser grid (PRECFOCK = Fast), which by an estimate puts about 1% of such cases off by 0.02 to 0.05 eV, or over 10% of a small value.", "search": "Paths were searched with the potential PET-MAD (PET-MAD-S 1.6, learned from r²SCAN without spin), with D3(BJ) added. From 1 choice of reacting atoms it relaxed 179 poses with the bonds half made, tried to climb from 26 of them to saddles, and drove the bonds from 16 other starts, and found 22 paths, repeats included. 5 of the lowest paths were then tried in DFT. The record gives one that runs downhill from the gas if there is one, and otherwise the lowest, preferring those without side reactions. Each saddle has a negative curvature in DFT, and was followed down on both sides. A lower path, or another reaction altogether, may exist. Any barrier between the gas and the path's start wasn't searched for in DFT. Beside those counts, a second search from 40 new starts, with another learned potential, offered DFT two further paths. The path that is given came from it. The lowest product was also sought by a second search, from new starts. Adsorbed forms were then sought again, by 236 relaxations on PET-MAD, this time also keeping those in which a proton passes to a base. DFT relaxed none of the new forms. DFT also relaxed an adsorbed form that an earlier search had met on this surface, for this step or another. That gave the adsorbed complex, in which one gas lies 6.2 Å from the nearest of the surface's reacting atoms.", "zero_point_terms": "They are harmonic, from the vibrations of 15 atoms at and around the reacting bonds, with all the others held. DFT's are from central differences of 0.03 Å, which soften the turning of an X–H, so that a free H₂'s or HF's reads up to about 200i cm⁻¹. "}, "known_errors": ["Where 17 saddles from the same search were set against experiments, mostly for small molecules on silicon and metals, r²SCAN+rVV10's energy from the gas was off by 0.38 eV on average (70% of their mean size), and too low in 16. Against seven measured activation energies of eliminations from silanes, halodisilanes and germanes in the gas, r²SCAN+rVV10 with zero-point terms was off by 0.18 eV on average (8%), and missed our mark on the changes between like reactions (0.28 eV off, or about 100% of their mean size). On those molecules ωB97M-V (7%) and CCSD(T) (5%) met our marks. The highest step of one atom's removal didn't predict the measured activation energies of eight whole etches of Si and SiO₂, and missed our mark. Three of those, all by halogens or their atoms, had a stage for which no path to a stable product was found, and the other five were off by 0.8 eV on average (about 80%). These checks, and any counts of repeated searches, are from calculations in our DFT code, another code. The quickest 26 of 28 steps that were searched afresh in both codes had the same sort of outcome, though in one a search found only a part of the path. Their r²SCAN+rVV10 barriers and other energies differed by a mean 0.018 eV (under 2%), and by at most 0.05 eV but for two reaction energies (0.13 and 0.28 eV), whose searches probably found different products. The other 2 weren't compared.", "In a random 44 steps with a whole barrier, a harder search from another seed moved that by a mean 0.04 eV (3%), and lowered no highest saddle by over 0.05 eV, but in two it found only a barrier 0.3 or 0.5 eV (5 or 48%) higher. Of eight with a partial or stray path, it lowered one by 1.05 eV (75% of those barriers' mean). Of 11 with no barrier, it gave a saddle in one. ", "Energies are electronic ones, extrapolated to no smearing, with no zero-point, thermal or entropy terms and no spin–orbit coupling. They hold for this slab and coverage, and the slab's size wasn't varied for this case.", "A lower adsorbed form may still lie nearby. ", "A surface that earlier steps prepared may not be in its lowest form. "], "doubts": ["This is one patch of 1.2 nm² of one glass, whose sites differ from each other and from other patches'. Its top has tetrahedra that share an edge, which may be unusually reactive.", "Some of these results are doubtful; see the notes after them."], "reacting_bonds": {"mechanism_searched": "The reacting Si atom gains OH, and the N atom from which it parts gains H. The proton goes by way of a second H₂O, which takes it and gives up one of its own.", "site_and_mechanism": "by a relay", "bonds_to_form": ["Si82–O119", "O122–H120", "N85–H123"], "bonds_to_break": ["O119–H120", "O122–H123", "Si82–N85"]}, "outcome": "Two saddles were found on the path. The step's largest rise is from the adsorbed complex to the products apart.", "values": [{"quantity": "barrier", "definition": "The energy of saddle 1 less that of the adsorbed complex. It's the path's largest rise from a minimum to a later saddle. The path itself starts 0.54 eV above the latter, and no barrier between those two was calculated.", "eV": {"r²SCAN+rVV10": 2.11, "HSE06-D3(BJ)": 2.27, "rev-vdW-DF2": 2.04, "RPBE": 2.22}, "agreement": "The slab's 3 methods with dispersion span 0.23 eV, or 11% of r²SCAN+rVV10's value.", "zero_point_term_to_add_eV": {"r²SCAN+rVV10": -0.11}}, {"quantity": "saddle's energy from the gas", "definition": "The energy of saddle 1 less that of the reactants apart. It's negative where the saddle lies below the gas's level.", "eV": {"r²SCAN+rVV10": 0.52, "HSE06-D3(BJ)": 0.75, "rev-vdW-DF2": 0.54, "RPBE": 1.51}, "agreement": "The slab's 3 methods with dispersion agree on the sign, and span 0.23 eV, or 44% of r²SCAN+rVV10's value. RPBE, without dispersion, has the same sign as r²SCAN+rVV10.", "zero_point_term_to_add_eV": {"r²SCAN+rVV10": 0.1}}, {"quantity": "reverse barrier", "definition": "The energy of saddle 1 less that of the path's end. It's the largest such rise on the way back from the path's end.", "eV": {"r²SCAN+rVV10": 0.47, "HSE06-D3(BJ)": 0.5, "rev-vdW-DF2": 0.39, "RPBE": 0.46}, "agreement": "The slab's 3 methods with dispersion span 0.11 eV, or 23% of r²SCAN+rVV10's value.", "zero_point_term_to_add_eV": {"r²SCAN+rVV10": -0.12}}, {"quantity": "largest rise", "definition": "Each method's own largest rise from one state to a later one, between the reactants and the products, among the states that it calculated. In r²SCAN+rVV10 it's from the adsorbed complex to the products apart.", "eV": {"r²SCAN+rVV10": 2.27, "HSE06-D3(BJ)": 2.34, "rev-vdW-DF2": 2.24, "RPBE": 2.22}, "agreement": "The slab's 3 methods with dispersion span 0.10 eV, or 4% of r²SCAN+rVV10's value.", "zero_point_term_to_add_eV": {"r²SCAN+rVV10": -0.07}}, {"quantity": "adsorption energy", "definition": "The energy of the adsorbed complex less that of the reactants apart. It's negative where the gas binds, before it reacts. Only places near the reacting sites were searched.", "eV": {"r²SCAN+rVV10": -1.59, "HSE06-D3(BJ)": -1.52, "rev-vdW-DF2": -1.5, "RPBE": -0.71}, "agreement": "The slab's 3 methods with dispersion agree on the sign, and span 0.09 eV, or 6% of r²SCAN+rVV10's value. RPBE, without dispersion, has the same sign as r²SCAN+rVV10.", "zero_point_term_to_add_eV": {"r²SCAN+rVV10": 0.22}}, {"quantity": "reaction energy", "definition": "The energy of the products apart less that of the reactants apart. It's negative where the step releases energy. The surface after was relaxed from this path's end, and may not be in its lowest form.", "eV": {"r²SCAN+rVV10": 0.68, "HSE06-D3(BJ)": 0.82, "rev-vdW-DF2": 0.74, "RPBE": 1.24}, "agreement": "The slab's 3 methods with dispersion agree on the sign, and span 0.14 eV, or 21% of r²SCAN+rVV10's value. RPBE, without dispersion, has the same sign as r²SCAN+rVV10.", "zero_point_term_to_add_eV": {"r²SCAN+rVV10": 0.15}}, {"quantity": "reaction energy before anything leaves", "definition": "The energy of the path's end less that of the reactants apart.", "eV": {"r²SCAN+rVV10": 0.05, "HSE06-D3(BJ)": 0.25, "rev-vdW-DF2": 0.15, "RPBE": 1.05}, "agreement": "The slab's 3 methods with dispersion agree on the sign, and span 0.20 eV. RPBE, without dispersion, has the same sign as r²SCAN+rVV10.", "zero_point_term_to_add_eV": {"r²SCAN+rVV10": 0.23}}, {"quantity": "desorption energy of what leaves", "definition": "The energy of the products apart less that of the path's end. It includes the surface's relaxation afterwards, and no barrier to it was searched for.", "eV": {"r²SCAN+rVV10": 0.63, "HSE06-D3(BJ)": 0.57, "rev-vdW-DF2": 0.58, "RPBE": 0.2}, "agreement": "The slab's 3 methods with dispersion agree on the sign, and span 0.06 eV, or 10% of r²SCAN+rVV10's value. RPBE, without dispersion, has the same sign as r²SCAN+rVV10.", "zero_point_term_to_add_eV": {"r²SCAN+rVV10": -0.08}}], "rate_constants": {"about": "log₁₀ of rates in s⁻¹ over one saddle at one site, by harmonic transition-state theory. Each takes its method's energies, and r²SCAN+rVV10's quantum vibrations of the atoms that the zero-point terms cover, with those under 50 cm⁻¹ raised to that. The spread is that of the methods with dispersion. It isn't the whole error, since tunnelling, other paths, anharmonic motion and the other atoms' entropy are left out. None is given where a barrier is too low for the theory, or from a molecule that the method binds by under 3kT. They haven't been checked against measurements, and aren't rates of growth or etching.", "tables": [{"of": "From the adsorbed complex over saddle 1. The molecule can desorb instead, so this doesn't rank gases by how readily they react. The products lie above this saddle, so the whole step can be far slower.", "rates": [{"celsius": 25, "log10_per_second": {"r²SCAN+rVV10": -21.6, "HSE06-D3(BJ)": -24.3, "rev-vdW-DF2": -20.5, "RPBE": -23.5}, "spread_in_decades": 3.8}, {"celsius": 250, "log10_per_second": {"r²SCAN+rVV10": -7.3, "HSE06-D3(BJ)": -8.8, "rev-vdW-DF2": -6.6, "RPBE": -8.3}, "spread_in_decades": 2.2}, {"celsius": 600, "log10_per_second": {"r²SCAN+rVV10": 0.4, "HSE06-D3(BJ)": -0.5, "rev-vdW-DF2": 0.7, "RPBE": -0.3}, "spread_in_decades": 1.2}]}, {"of": "Backwards from the path's end over saddle 1. The molecule can desorb instead, so this doesn't rank gases by how readily they react.", "rates": [{"celsius": 25, "log10_per_second": {"r²SCAN+rVV10": 6.1, "HSE06-D3(BJ)": 5.6, "rev-vdW-DF2": 7.4, "RPBE": 6.1}, "spread_in_decades": 1.8}, {"celsius": 250, "log10_per_second": {"r²SCAN+rVV10": 8.4, "HSE06-D3(BJ)": 8.1, "rev-vdW-DF2": 9.1, "RPBE": null}, "spread_in_decades": 1.0}, {"celsius": 600, "log10_per_second": {"r²SCAN+rVV10": 9.5, "HSE06-D3(BJ)": 9.3, "rev-vdW-DF2": 10.0, "RPBE": null}, "spread_in_decades": 0.7}]}]}, "notes": ["Where two minima follow each other on the path, the saddle between them wasn't located. They can differ in conformation or in bonding.", "A separate search over sites and conformers found no product of this equation alone that lies more than 0.05 eV below this path's."], "states": {"about": "All of these are r²SCAN+rVV10's, unless a key names another method. An atom's number is its place in the cell, and a bonded neighbour is any atom within about 1.3 times the sum of the covalent radii, which at a saddle can be a mere contact. Energies count from the surface before the step, with any arriving gas far away. An imaginary wavenumber is from DFT's curvature along a direction that the optimiser's model gave, so its size is roughly a lower limit. Stiff vibrations are the harmonic ones above 1300 cm⁻¹, of the atoms around the reacting bonds alone. A slab's gap and edges are those of the whole thin slab at its k-points, surface states and underside included, so they aren't the material's own. Where a molecule has no bound empty level, its LUMO is a state of its box. The dipole is the whole cell's, and is positive where its positive end is on top. Bader's charges are from VASP's smooth valence density, in basins that critic2 found, and in tests lay up to 0.23 e from those of our DFT code (about 6% of Si's, and 10% of H's). ", "in_order": [{"state": "the surface before the step", "is": "a minimum", "lengths_Å": {"Si82–N85": 1.71}, "stiff_vibrations_per_cm": [3112, 3509, 3591], "bonded_neighbours_Å": {"Si82": "O116 1.62, O111 1.63, O69 1.66, N85 1.71", "N85": "H99 1.02, Si82 1.71, Si73 1.71"}, "bader_charges_e": {"Si82": 3.2, "N85": -1.98}, "gap_eV": {"r²SCAN+rVV10": 4.39, "HSE06-D3(BJ)": 5.05}, "band_edges_from_the_vacuum_eV": {"r²SCAN+rVV10": {"highest_filled": -5.32, "lowest_empty": -0.93}, "HSE06-D3(BJ)": {"highest_filled": -5.99, "lowest_empty": -0.94}}, "dipole_e_Å": 0.07, "angles_deg": {"Si82–N85–Si73": 135}}, {"state": "the first arriving gas", "is": "a molecule of H₂O", "lengths_Å": {"O119–H120": 0.96}, "stiff_vibrations_per_cm": [1629, 3778, 3882], "bonded_neighbours_Å": {"O119": "H120 0.96, H121 0.96", "H120": "O119 0.96"}, "bader_charges_e": {"O119": -1.25, "H120": 0.62}, "homo_lumo_gap_eV": {"r²SCAN+rVV10": 7.19, "HSE06-D3(BJ)": 7.95}}, {"state": "the second arriving gas", "is": "a molecule of H₂O", "lengths_Å": {"O122–H123": 0.96}, "stiff_vibrations_per_cm": [1629, 3778, 3882], "bonded_neighbours_Å": {"O122": "H123 0.96, H124 0.96", "H123": "O122 0.96"}, "bader_charges_e": {"O122": -1.25, "H123": 0.62}, "homo_lumo_gap_eV": {"r²SCAN+rVV10": 7.19, "HSE06-D3(BJ)": 7.95}}, {"state": "the adsorbed complex", "is": "a minimum off the path, the lowest that was found with the gas whole, which may lie at another site", "energy_eV": -1.59, "lengths_Å": {"O122–H120": 4.19, "O119–H120": 0.98, "O122–H123": 0.99, "O119–H105": 1.67, "O122–H110": 1.68}, "bonded_neighbours_Å": {"H105": "O104 0.99", "H110": "O109 1.00", "O119": "H121 0.97, H120 0.98", "H120": "O119 0.98", "O122": "H124 0.96, H123 0.99", "H123": "O122 0.99"}, "bader_charges_e": {"H105": 0.71, "H110": 0.68, "O119": -1.34, "H120": 0.68, "O122": -1.28, "H123": 0.68, "sum over the atoms from the gas": 0.01}, "gap_eV": {"r²SCAN+rVV10": 4.46, "HSE06-D3(BJ)": 5.19}, "dipole_e_Å": -0.01}, {"state": "the path's start", "is": "a minimum", "energy_eV": -1.06, "lengths_Å": {"Si82–O119": 3.54, "O122–H120": 1.8, "N85–H123": 2.64, "O119–H120": 0.98, "O122–H123": 0.97, "Si82–N85": 1.71}}, {"state": "saddle 1", "is": "a saddle", "energy_eV": 0.52, "lengths_Å": {"Si82–O119": 1.94, "O122–H120": 1.11, "N85–H123": 1.34, "O119–H120": 1.35, "O122–H123": 1.2, "Si82–N85": 1.82}, "angles_deg": {"H120–O119–Si82": 107, "N85–Si82–O119": 86, "O119–H120–O122": 157, "H123–O122–H120": 86, "O122–H123–N85": 160, "Si82–N85–H123": 105}, "imaginary_wavenumber_per_cm": 950, "bonded_neighbours_Å": {"Si82": "O116 1.64, O111 1.66, O69 1.76, O119 1.94, N85 1.82", "N85": "H99 1.02, H123 1.34, Si73 1.75, Si82 1.82", "O119": "H121 0.96, Si82 1.94", "H120": "O122 1.11", "O122": "H124 0.97, H120 1.11, H123 1.20", "H123": "O122 1.20, N85 1.34"}, "bader_charges_e": {"Si82": 3.2, "N85": -1.87, "O119": -1.39, "H120": 0.67, "O122": -1.3, "H123": 0.57}, "gap_eV": {"r²SCAN+rVV10": 4.34, "HSE06-D3(BJ)": 5.0}, "dipole_e_Å": 0.09}, {"state": "intermediate 1", "is": "a minimum", "energy_eV": 0.21, "lengths_Å": {"Si82–O119": 1.79, "O122–H120": 0.98, "N85–H123": 1.06, "O119–H120": 1.95, "O122–H123": 1.76, "Si82–N85": 1.89}}, {"state": "intermediate 2", "is": "a minimum", "energy_eV": 0.22, "lengths_Å": {"Si82–O119": 1.76, "O122–H120": 0.96, "N85–H123": 1.04, "O119–H120": 3.43, "O122–H123": 1.91, "Si82–N85": 1.9}}, {"state": "saddle 2", "is": "a saddle", "energy_eV": 0.44, "lengths_Å": {"Si82–O119": 1.72, "O122–H120": 0.96, "N85–H123": 1.03, "O119–H120": 3.26, "O122–H123": 2.05, "Si82–N85": 2.05}, "angles_deg": {"H120–O119–Si82": 130, "N85–Si82–O119": 82, "O119–H120–O122": 79, "H123–O122–H120": 124, "O122–H123–N85": 164, "Si82–N85–H123": 104}, "bonded_neighbours_Å": {"Si82": "O116 1.64, O111 1.69, O119 1.72, O69 1.75, N85 2.05", "N85": "H99 1.02, H123 1.03, Si73 1.78, Si82 2.05", "O119": "H121 0.96, Si82 1.72", "H120": "O122 0.96", "O122": "H120 0.96, H124 0.99", "H123": "N85 1.03"}, "bader_charges_e": {"Si82": 3.2, "N85": -1.68, "O119": -1.41, "H120": 0.63, "O122": -1.3, "H123": 0.48}, "gap_eV": {"r²SCAN+rVV10": 4.38, "HSE06-D3(BJ)": 5.04}, "dipole_e_Å": 0.07}, {"state": "the path's end", "is": "a minimum", "energy_eV": 0.05, "lengths_Å": {"Si82–O119": 1.63, "O122–H120": 0.96, "N85–H123": 1.02, "O119–H120": 3.69, "O122–H123": 2.83, "Si82–N85": 2.83}, "bonded_neighbours_Å": {"Si82": "O116 1.62, O119 1.63, O111 1.65, O69 1.67", "N85": "H99 1.01, H123 1.02, Si73 1.71", "O119": "H121 0.97, Si82 1.63", "H120": "O122 0.96", "O122": "H120 0.96, H124 0.99", "H123": "N85 1.02"}, "bader_charges_e": {"Si82": 3.22, "N85": -1.68, "O119": -1.48, "H120": 0.62, "O122": -1.3, "H123": 0.46}, "gap_eV": {"r²SCAN+rVV10": 4.37, "HSE06-D3(BJ)": 5.1}, "dipole_e_Å": -0.05, "other_bonds_since_the_reactants": "Si84–O111 formed"}, {"state": "the surface after the step", "is": "a minimum", "lengths_Å": {"Si82–O119": 1.62, "N85–H123": 1.02, "Si82–N85": 2.97}, "stiff_vibrations_per_cm": [1564, 3223, 3370, 3470, 3522, 3541], "bonded_neighbours_Å": {"Si82": "O119 1.62, O116 1.63, O111 1.63, O69 1.68", "N85": "H99 1.01, H123 1.02, Si73 1.72", "O119": "H121 0.99, Si82 1.62", "H123": "N85 1.02"}, "bader_charges_e": {"Si82": 3.21, "N85": -1.67, "O119": -1.49, "H123": 0.47}, "gap_eV": {"r²SCAN+rVV10": 4.36, "HSE06-D3(BJ)": 5.08}, "band_edges_from_the_vacuum_eV": {"r²SCAN+rVV10": {"highest_filled": -5.46, "lowest_empty": -1.1}, "HSE06-D3(BJ)": {"highest_filled": -6.13, "lowest_empty": -1.05}}, "dipole_e_Å": -0.05}, {"state": "the leaving gas", "is": "a molecule of H₂O", "lengths_Å": {"O122–H120": 0.96}, "stiff_vibrations_per_cm": [1632, 3775, 3878], "bonded_neighbours_Å": {"H120": "O122 0.96", "O122": "H120 0.96, H124 0.96"}, "bader_charges_e": {"H120": 0.61, "O122": -1.23}, "homo_lumo_gap_eV": {"r²SCAN+rVV10": 7.19, "HSE06-D3(BJ)": 7.96}}]}, "structures": {"about": "Positions in Å of the reacting groups and the atoms that hold them, with the vacuum along +z. The minima and saddles are r²SCAN+rVV10's. The slab is periodic in its plane, so two bonded atoms may be printed a cell apart.", "the path's start": "O69 3.43 4.88 14.13; Si73 1.43 7.53 14.77; Si82 3.24 5.11 15.76; N85 2.39 6.59 15.82; H99 2.09 6.78 16.78; O111 4.71 5.24 16.45; O116 2.40 3.94 16.50; O119 4.44 7.09 18.44; H120 3.98 7.91 18.16; H121 4.36 7.03 19.39; O122 3.22 9.27 17.27; H123 2.34 8.97 16.97; H124 3.81 9.08 16.50", "saddle 1": "O69 3.30 4.86 14.30; Si73 1.40 7.54 14.74; Si82 3.29 5.12 16.04; N85 2.32 6.65 15.93; H99 1.61 6.51 16.66; O111 4.95 5.22 16.03; O116 2.36 3.87 16.54; O119 3.54 5.58 17.91; H120 3.69 6.93 17.96; H121 2.87 5.17 18.46; O122 3.60 7.97 17.60; H123 2.98 7.53 16.69; H124 4.43 8.24 17.16", "saddle 2": "O69 3.56 4.88 14.44; Si73 1.36 7.58 14.70; Si82 3.60 5.09 16.17; N85 2.30 6.65 15.89; H99 1.57 6.27 16.49; O111 5.17 4.47 16.25; O116 2.48 4.05 16.74; O119 4.09 6.04 17.52; H120 4.04 9.27 17.91; H121 3.40 6.49 18.02; O122 3.52 9.18 17.11; H123 2.70 7.41 16.46; H124 4.15 8.86 16.42", "the path's end": "O69 3.89 4.77 14.63; Si73 1.28 7.68 14.77; Si82 4.08 4.73 16.29; N85 2.13 6.75 15.92; H99 1.87 5.77 15.81; O111 5.40 3.86 16.76; O116 2.76 4.05 16.94; O119 4.56 6.13 16.96; H120 4.14 9.71 17.77; H121 3.90 6.84 16.97; O122 3.55 9.27 17.15; H123 1.84 7.04 16.85; H124 4.13 8.97 16.41"}, "notes_on_the_results": {"doubts": ["The path's start lies 0.54 eV above the adsorbed complex. No path up to it was converged, so a higher saddle may lie there."]}, "run_times": ["search for the lowest product with the learned potential PET-MAD and D3(BJ), 3 runs (118 to 124 atoms): 566 to 907 s each on 16 vCPUs (AMD EPYC).", "r²SCAN+rVV10 relaxation in VASP, with the learned potential PET-MAD choosing the steps, 18 runs (115 to 124 atoms): 207 to 671 s each on 32 vCPUs (AMD EPYC, Intel Xeon).", "r²SCAN+rVV10 single point in VASP, after a rough start in RPBE, 24 runs (115 to 124 atoms): 208 to 367 s each on 32 vCPUs (AMD EPYC, Intel Xeon).", "r²SCAN+rVV10 relaxation of a molecule in VASP, with the learned potential PET-MAD choosing the steps, 2 runs (3 atoms): 79 to 81 s each on 8 vCPUs (AMD EPYC).", "r²SCAN+rVV10 single point of a molecule in VASP, after a rough start in RPBE, 2 runs (3 atoms): 72 to 91 s each on 8 vCPUs (AMD EPYC).", "relaxations with the learned potential PET-MAD and D3(BJ) (118 atoms): 545 s on 8 vCPUs (AMD EPYC).", "search for the step's paths with the learned potential PET-MAD and D3(BJ) (124 atoms): 7,031 s on 16 vCPUs (AMD EPYC).", "starts for a second search with the learned potential PET-MAD and D3(BJ) (124 atoms): 419 s on 8 vCPUs (AMD EPYC).", "searches for saddles and their ends with a learned potential, and not DFT (124 atoms): 230 s on one shared H100.", "single points on a second search's paths with the learned potential PET-MAD and D3(BJ) (124 atoms): 339 s on 4 vCPUs (AMD EPYC).", "r²SCAN+rVV10 search for saddles and their ends in VASP, with the learned potential PET-MAD choosing the steps (124 atoms): 6,618 s on 32 vCPUs (AMD EPYC).", "first guesses at the step's saddles with the learned potential PET-MAD and D3(BJ) (121 atoms): 533 s on 16 vCPUs (AMD EPYC).", "relaxations with a learned potential, and not DFT (121 atoms): 70 s on one shared H100.", "checks of the proposed structures with the learned potential PET-MAD and D3(BJ) (121 atoms): 28 s on 8 vCPUs (Intel Xeon).", "rev-vdW-DF2 single point of a molecule in VASP, after a rough start in RPBE, 2 runs (3 atoms): 29 to 38 s each on 8 vCPUs (AMD EPYC, Intel Xeon).", "RPBE single point of a molecule in VASP, after a rough start in RPBE, 2 runs (3 atoms): 15 to 19 s each on 8 vCPUs (AMD EPYC, Intel Xeon).", "HSE06-D3(BJ) single point of a molecule in VASP, after a rough start in RPBE, 2 runs (3 atoms): 25 s each on 8 vCPUs (AMD EPYC, Intel Xeon).", "rev-vdW-DF2 single point in VASP, after a rough start in RPBE, 6 runs (118 to 124 atoms): 151 to 211 s each on 16 vCPUs (AMD EPYC, Intel Xeon).", "RPBE single point in VASP, after a rough start in RPBE, 6 runs (118 to 124 atoms): 116 to 154 s each on 16 vCPUs (AMD EPYC).", "HSE06-D3(BJ) single point in VASP, after a rough start in RPBE, 6 runs (118 to 124 atoms): 263 to 371 s each on 32 vCPUs (AMD EPYC, Intel Xeon).", "r²SCAN+rVV10 force constants by finite differences in VASP, 6 runs (118 to 124 atoms): 3,034 to 9,025 s each on 32 vCPUs (AMD EPYC, Intel Xeon).", "r²SCAN+rVV10 force constants by finite differences in VASP, 2 runs (3 atoms): 320 to 425 s each on 8 vCPUs (AMD EPYC, Intel Xeon).", "search for adsorbed complexes with the learned potential PET-MAD and D3(BJ), 2 runs (124 atoms): 967 to 1,075 s each on 16 vCPUs (AMD EPYC)."]}